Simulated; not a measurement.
{"formula": "SrSn2Se3", "space_group": "Immm", "property": "surface energy and band edges", "of": {"face": "(0 0 1)", "termination": "SnSe, with SrSe at 2.18 Å beneath it as cut"}, "method": {"name": "r²SCAN+rVV10 on a slab, with HSE06 for the band edges that are marked so", "program": "dft", "known_error": "In our tests on ten faces, ionisation energies were on average 0.4 eV off in HSE06 and 0.8 in r²SCAN, and up to 1.1 and 1.7 too low (MgO), and seven faces' affinities 0.3 and 0.4 eV off on average, and up to 0.9 and 1.2; the surface energy is untested."}, "notes": ["The cut breaks 15.3 Sn–Se (3.02 Å) bonds per nm², for the two new faces together.", "The slab is bare and stoichiometric. A learned potential (PET-OMat) chose its cut and starting positions, from which r²SCAN+rVV10 relaxed it, with its middle held. A reconstruction may have been missed.", "The values leave out spin–orbit coupling."], "caution": "The crystal's structure or ground state is in some doubt; see the notes after the results.", "structure": {"cell": {"a": 4.309, "b": 6.078, "c": 12.957}, "sites": [["Sr", "2a", 0, 0, 0], ["Sn", "4i", 0, 0, 0.3343], ["Se", "2d", 0.5, 0, 0.5], ["Se", "4j", 0.5, 0, 0.1714]], "relaxed_in": "r²SCAN+rVV10", "starting_structure": "a calculated one from the Alexandria database", "slab": {"atoms": 18, "thickness_A": 19.4, "surface_cell": {"a": 4.31, "b": 6.08, "gamma": 90.0}}}, "values": {"surface_energy_J_per_m2": 0.46, "ionisation_energy_eV": 5.23, "electron_affinity_eV": 4.52, "ionisation_energy_hse06_eV": 5.3, "electron_affinity_hse06_eV": 4.38, "gap_at_face_eV": 0.7, "tensile_surface_stress_averaged_over_directions_N_per_m": -0.8, "outer_atoms_move_out_from_slab_middle_A": {"Sn": -0.17, "Se": -0.09}}, "ground_state": {"method": "r²SCAN+rVV10", "program": "dft", "energy_above_hull_meV_per_atom": 56, "magnetic_order": "none"}, "notes_on_the_results": {"notes": ["Another cut of this face gives 0.59 J/m².", "The remaining notes are on the crystal's structure and ground state.", "At its size, the gap in r²SCAN+rVV10 is typically 20 to 40% too narrow, by our tests, and can be under half the real one."]}, "run_times": {"this_property": ["The learned potential PET-OMat, first guess at the structure, which DFT may not use (6 atoms): 9 s on 4 vCPUs (AMD EPYC).", "The learned potential PET-OMat, screening and relaxations of candidate slabs, 3 runs (at most 128 atoms): from 36 s (1 face) to 3.0 min (14 faces) on 16 vCPUs (AMD EPYC), summing to 4.3 min.", "r²SCAN+rVV10 relaxation in a fixed cell, 10 runs (cell with vacuum): from 13 s (12 atoms, 24 k-points, 8 steps) to 2.3 min (72 atoms, 8 k-points, 7 steps) on 16 vCPUs, summing to 8.9 min.", "r²SCAN+rVV10 single point, 12 runs: from 14 s (12 atoms, 120 k-points) to 99 s (72 atoms, 15 k-points, cell with vacuum) on 16 vCPUs (Intel Xeon), summing to 8.3 min.", "r²SCAN+rVV10 single point, 8 runs: from 17 s (6 atoms, 225 k-points) to 40 s (24 atoms, 9 k-points, cell with vacuum) on 4 vCPUs (Intel Xeon), summing to 3.6 min.", "r²SCAN+rVV10 single point with band energies, 5 runs (cell with vacuum): from 48 s (18 atoms, 35 k-points, bands at 26 k-points) to 2.8 min (72 atoms, 15 k-points, bands at 14 k-points) on 16 vCPUs (Intel Xeon), summing to 6.9 min.", "r²SCAN+rVV10 single point with band energies (6 atoms, 135 k-points, bands at 1 k-point): 10 s on 4 vCPUs (Intel Xeon).", "HSE06 single point with band energies (6 atoms, 135 k-points, bands at 8 k-points): 14 s on 16 vCPUs (AMD EPYC).", "HSE06 single point, 5 runs (cell with vacuum): from 34 s (12 atoms, 12 k-points) to 9.3 min (48 atoms, 6 k-points) on 16 vCPUs (Intel Xeon), summing to 17 min.", "Together these used 12 vCPU-hours.", "These runs were for 5 cuts of its faces together."]}}